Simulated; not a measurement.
{"formula": "ScRu6P4", "space_group": "P-6m2", "property": "relaxed structure and formation energy", "method": {"name": "r²SCAN", "program": "dft", "known_error": "On compounds other than oxides and halides in our tests, it missed measured formation enthalpies by 0.06 eV per atom and volumes by 1.6% on average. Its competing phases and elements may have used any of our builds. Put on one zero, their energies agreed within 0.13 meV per atom in nine of ten, but about one magnetic run in fifty ended in another state."}, "notes": ["A learned potential took the relaxation's first steps, and DFT finished it. No distortion of lower symmetry was looked for, except any that an order of spins or orbitals brings, so the crystal may be unstable against one.", "The hull is built from a list of measured and predicted phases of these elements, in the same method. Most of those were relaxed by a learned potential and then loosely by DFT, which in a few left the potential's cell as it was.", "In our tests the cohesive energies of 22 transition metals missed by 0.4 eV per atom on average, and a compound carries its elements' errors in proportion.", "The states at the Fermi level are averaged over about 0.1 eV.", "A label such as Ru1 counts that element's sites, in the structure's order.", "The formation energy is relative to hcp Sc (ferromagnetic in r²SCAN, unlike the real metal; the moments lower that metal by about 40 meV per Sc atom), hcp Ru and black P (measured enthalpies usually start from red P or else from white P, which lies higher).", "Our list of phases has no other structure of this formula, so none was compared."], "structure": {"cell": {"a": 6.89, "c": 3.648}, "sites": [["Sc", "1a", 0, 0, 0], ["Ru", "3j", 0.5359, 0.4641, 0], ["Ru", "3k", 0.1968, 0.8032, 0.5], ["P", "1c", "1/3", "2/3", 0], ["P", "3k", 0.8141, 0.1859, 0.5]], "relaxed_in": "r²SCAN", "before_relaxation": {"source": "a calculated one from the Materials Project", "space_group": "P-6m2", "cell": {"a": 6.892, "c": 3.653}, "sites": [["Sc", "1a", 0, 0, 0], ["Ru", "3j", 0.5358, 0.4642, 0], ["Ru", "3k", 0.1966, 0.8034, 0.5], ["P", "1c", "1/3", "2/3", 0], ["P", "3k", 0.8141, 0.1859, 0.5]]}}, "values": {"formation_energy_eV_per_atom": -0.792, "energy_above_hull_meV_per_atom": 0, "cohesive_energy_eV_per_atom": 5.82, "band_gap_eV": 0.0, "states_at_fermi_level_per_eV_per_atom": 0.38, "unenhanced_sommerfeld_coefficient_mJ_per_K2_per_mol_of_atoms": 0.91, "density_g_per_cm3": 8.58, "volume_Å3_per_atom": 13.63, "magnetic_order": "none", "dimensions_of_bonding": 3, "is_polar": false, "nearest_neighbours_Å": {"Ru–P": 2.29, "Sc–P": 2.87}, "neighbours": {"Sc": "6 P at 2.87 Å, 6 Ru at 2.97 Å and 2 Sc at 3.65 Å [ScP₆ trigonal prism; 6 more Ru at 3.47 Å]", "Ru1": "5 P (1 at 2.42 and 4 at 2.47 Å) and 6 Ru (2 at 2.70 and 4 at 2.81 Å)", "Ru2": "4 P (2 at 2.29 and 2 at 2.45 Å), 6 Ru (4 at 2.81 and 2 at 2.82 Å) and 2 Sc at 2.97 Å [RuP₄ tetrahedron, angles 96 to 114°]", "P1": "9 Ru (3 at 2.42 and 6 at 2.45 Å)", "P2": "6 Ru (2 at 2.29 and 4 at 2.47 Å) and 2 Sc at 2.87 Å"}, "lowest_mixture_of_other_formulas": [{"formula": "Sc2Ru12P7", "space_group": "P-6", "share_of_atoms": 0.881, "formation_energy_eV_per_atom": -0.787, "structure_is_from": "the Materials Project"}, {"formula": "RuP2", "space_group": "Pnnm", "share_of_atoms": 0.084, "formation_energy_eV_per_atom": -0.69, "structure_is_from": "the Materials Project"}, {"formula": "ScRu2P2", "space_group": "I4/mmm", "share_of_atoms": 0.035, "formation_energy_eV_per_atom": -1.043, "structure_is_by_analogy": true}], "energy_above_that_mixture_meV_per_atom": -4}, "notes_on_the_results": {"notes": ["Through its 6 P, Sc shares faces with 2 Sc, edges with 12 Ru, and corners with 12 Ru. Through its 5 P, Ru1 shares edges with 2 Sc and 8 Ru, and corners with 4 Sc and 12 Ru (Ru–P–Ru 120 to 133°). Through its 4 P, Ru2 shares edges with 2 Sc and 6 Ru, and corners with 14 Ru (Ru–P–Ru 96 to 141°).", "The relaxed crystal is itself among the listed phases, one from the Materials Project, and the Materials Project or the COD lists a sample in its space group.", "No lower state came from starting with parallel or opposed spins."]}, "run_times": {"relaxation_and_ground_state": ["r²SCAN single point, 9 runs: from 10 s (11 atoms, 250 k-points, light settings) to 28 s (22 atoms, 5×5×5 k-mesh, spin-polarised, light settings) on 4 vCPUs (AMD EPYC), summing to 2.5 min.", "r²SCAN single point, 3 runs (22 atoms, 180 k-points, spin-polarised, light settings): 27 to 35 s each on 16 vCPUs (AMD EPYC), summing to 90 s.", "r²SCAN relaxation (11 atoms, 360 k-points, 5 steps): 11 s on 16 vCPUs (AMD EPYC).", "r²SCAN single point with band energies (11 atoms, 396 k-points, bands at 148 k-points): 12 s on 16 vCPUs (AMD EPYC).", "Together these used 40 vCPU-minutes."]}}